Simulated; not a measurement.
{"formula": "ZnSn(SO4)3", "space_group": "R3c", "property": "phonon spectrum", "method": {"name": "harmonic phonons by finite displacements in r²SCAN", "program": "Our DFT code for the forces and phonopy 4.13 for the interpolation, with our own scripts for the force constants and sums", "known_error": "In our tests of r²SCAN, 11 of 136 crystals with a measured structure had an imaginary mode, and in 7 crystals whose lowest mode was at 20i to 73i cm⁻¹, VASP's lay within 9 cm⁻¹ of it."}, "notes": ["The force constants are from frozen waves at 4 distinct wavevectors, on a superlattice that is at least 17 Å across.", "The LO–TO splitting is from Born charges and ε∞ found by perturbation theory in our DFT code with r²SCAN.", "The zone's boundary is listed only where a wave doubles the cell.", "The dispersion's lines are in the reciprocal axes of the conventional cell, and run from Γ up to the wave that doubles the primitive cell. A point with * is interpolated, which is least sure for the lowest branches, and can make a real mode imaginary. At ζ = 0 the longitudinal modes have their shift for that direction. Only the lowest and the highest modes are listed, and … stands for the rest.", "A negative frequency is an imaginary one.", "Wavevectors q are in the reciprocal axes of the conventional cell.", "The values leave out spin–orbit coupling.", "The remaining notes are on the crystal's structure and ground state.", "The gap in r²SCAN is typically 20 to 30% too narrow, by our tests."], "caution": "Some of these results are doubtful; see the notes after them.", "values": {"has_imaginary_modes": true, "most_imaginary_frequency_cm-1": -56, "most_imaginary_at": "Γ", "highest_frequency_cm-1": 1364, "optical_frequencies_at_gamma_cm-1": [-56, 10, 10, 46, 46, 57, 90, 90, 94, 98, 115, 115, 120, 120, 122, 131, 133, 133, 136, 136, 154, 154, 155, 155, 162, 162, 175, 182, 182, 196, 197, 197, 225, 232, 232, 240, 248, 256, 256, 290, 290, 321, 336, 341, 341, 418, 418, 426, 427, 427, 431, 441, 441, 451, 455, 455, 459, 561, 561, 566, 573, 573, 574, 588, 588, 606, 606, 609, 610, 645, 651, 651, 664, 664, 673, 938, 938, 1000, 1000, 1004, 1023, 1023, 1039, 1039, 1047, 1079, 1161, 1161, 1170, 1185, 1185, 1202, 1242, 1242, 1262, 1276, 1278, 1278, 1364], "frequencies_at_zone_boundary_cm-1": {"q = (0, 0, 3/2)": [-19, -19, 45, 45, 45, 45, 67, 67, 77, 77, 77, 77, 112, 112, 112, 112, 122, 122, 135, 135, 135, 135, 149, 149, 160, 160, 160, 160, 180, 180, 192, 192, 192, 192, 199, 199, 230, 230, 230, 230, 245, 245, 322, 322, 322, 322, 344, 344, 422, 422, 422, 422, 430, 430, 448, 448, 448, 448, 455, 455, 568, 568, 568, 568, 571, 571, 597, 597, 597, 597, 609, 609, 657, 657, 657, 657, 666, 666, 969, 969, 969, 969, 1032, 1032, 1032, 1032, 1052, 1052, 1120, 1120, 1171, 1171, 1171, 1171, 1244, 1244, 1262, 1262, 1262, 1262, 1348, 1348], "q = (1/2, 0, 1/2)": [-15, -15, 19, 19, 46, 46, 72, 72, 79, 79, 86, 86, 98, 98, 118, 118, 124, 124, 130, 130, 138, 138, 144, 144, 158, 158, 168, 168, 175, 175, 180, 180, 192, 192, 201, 201, 223, 223, 238, 238, 264, 264, 319, 319, 324, 324, 339, 339, 418, 418, 425, 425, 432, 432, 444, 444, 450, 450, 457, 457, 562, 562, 568, 568, 575, 575, 595, 595, 600, 600, 608, 608, 652, 652, 658, 658, 666, 666, 967, 967, 970, 970, 1032, 1032, 1038, 1038, 1047, 1047, 1112, 1112, 1170, 1170, 1192, 1192, 1233, 1233, 1259, 1259, 1266, 1266, 1348, 1348], "q = (0, 1/2, 1)": [20, 28, 31, 42, 46, 59, 62, 62, 68, 72, 81, 91, 92, 97, 103, 114, 119, 120, 125, 131, 132, 137, 138, 148, 154, 158, 159, 160, 164, 169, 181, 195, 199, 199, 220, 224, 234, 239, 243, 247, 254, 262, 289, 309, 315, 338, 338, 341, 418, 418, 421, 423, 432, 434, 445, 449, 450, 450, 451, 457, 561, 566, 566, 570, 573, 574, 588, 598, 603, 605, 606, 610, 654, 655, 658, 661, 661, 665, 939, 994, 995, 999, 1018, 1020, 1026, 1041, 1042, 1048, 1093, 1114, 1170, 1180, 1181, 1190, 1226, 1242, 1244, 1274, 1276, 1276, 1335, 1352]}, "dispersion_cm-1": {"(ζ, 0, 0)": {"ζ = 0": [-56, 0, 0, 0, 10, 12, 46, 46, 57, 90, 90, 94, 98, 115, 115, 120, 120, "…", 1262, 1276, 1278, 1325, 1364], "ζ = 3/4*": [-32, 24, 35, 36, 48, 52, 54, 66, 74, 78, 83, 91, 98, 108, 110, "…", 1261, 1263, 1276, 1341, 1353], "ζ = 3/2": [20, 28, 31, 42, 46, 59, 62, 63, 68, 72, 81, 91, 92, 97, 103, "…", 1274, 1276, 1276, 1335, 1352]}, "(ζ, ζ, 0)": {"ζ = 0": [-56, 0, 0, 0, 10, 12, 46, 46, 57, 90, 90, 94, 98, 115, 115, 120, 120, "…", 1262, 1276, 1278, 1325, 1364], "ζ = 1/3*": [-26, -12, 24, 35, 46, 48, 50, 59, 74, 81, 88, 90, 96, 108, 115, "…", 1263, 1269, 1276, 1346, 1346], "ζ = 1/2": [20, 28, 31, 42, 46, 59, 62, 63, 68, 72, 81, 91, 92, 97, 103, "…", 1274, 1276, 1276, 1335, 1352]}, "(0, 0, ζ)": {"ζ = 0": [-56, 0, 0, 0, 10, 10, 46, 46, 57, 90, 90, 94, 98, 115, 115, 120, 120, 122, 133, 133, 136, 136, 137, 154, "…", 1242, 1242, 1264, 1278, 1278, 1329, 1364], "ζ = 3/4*": [-49, 27, 27, 28, 39, 39, 50, 50, 55, 87, 95, 95, 100, 111, 111, 119, 119, 126, 126, 127, 141, 141, 144, "…", 1249, 1249, 1258, 1274, 1274, 1335, 1360], "ζ = 3/2": [-19, -19, 45, 45, 45, 45, 67, 67, 77, 77, 77, 77, 112, 112, 112, 112, 122, 122, 135, 135, 135, 135, 149, 149, 160, 160, 160, 160, 180, 180, 192, 192, 192, 192, 199, 199, 230, 230, 230, 230, 245, 245, 322, 322, 322, 322, "…", 1120, 1120, 1171, 1171, 1171, 1171, 1244, 1244, 1263, 1263, 1263, 1263, 1348, 1348]}}, "density_of_states": {"bin_width_cm-1": 100, "percent_of_modes": [12, 20, 9, 5, 12, 8, 10, 0, 0, 4, 6, 5, 6, 2], "percent_imaginary": 1.0}, "mean_frequency_cm-1": null, "zero_point_energy_meV_per_atom": null, "vibrational_entropy_J_per_K_mol_atoms": null, "isochoric_heat_capacity_J_per_K_mol_atoms": null}, "structure": {"cell": {"a": 8.651, "c": 21.581}, "sites": [["Zn", "6a", 0, 0, -0.0067], ["Sn", "6a", 0, 0, 0.21], ["S", "18b", -0.0027, 0.2907, 0.1023], ["O", "18b", 0.0138, 0.1872, 0.7705], ["O", "18b", -0.0103, 0.1891, 0.0482], ["O", "18b", 0.1477, 0.4526, 0.8277], ["O", "18b", 0.161, 0.4606, 0.1048]], "relaxed_in": "r²SCAN", "starting_structure": "a calculated one from the Materials Project"}, "ground_state": {"method": "r²SCAN", "program": "our DFT code", "energy_above_hull_meV_per_atom": 0, "magnetic_order": "none"}, "notes_on_the_results": {"notes": ["There are imaginary modes at 3 of the 4 wavevectors that were calculated. The lowest calculated mode is 56i cm⁻¹ at Γ. It has 99% of its kinetic energy on O, and moves the atoms mostly perpendicular to c. O moves furthest. So the crystal would distort at 0 K, unless zero-point motion prevents it. Heat can make such a structure stable, which harmonic phonons can't show.", "The optical frequencies at Γ are without the shift of the longitudinal modes, which takes none above the highest.", "The sums over the modes don't count as values, since they need every mode to be real. With every imaginary mode, which is 1.0% of all, taken as a real one of the same size, the sums over the zone give a mean frequency of 502 cm⁻¹, a zero-point energy of 93.3 meV per atom, and at 298 K an entropy of 20.0 and a heat capacity of 16.1 J/(K·mol of atoms). The lowest gap in the spectrum runs from 275 to 289 cm⁻¹."]}, "run_times": {"this_property": ["Our DFT code, r²SCAN single point (34 atoms, 4×4×4 k-mesh): 66 s on 4 vCPUs (AMD EPYC).", "Our DFT code, r²SCAN single point, 153 runs: from 17 s (34 atoms, 4×4×4 k-mesh) to 79 s (68 atoms, 32 k-points) on 16 vCPUs, summing to 1.8 h.", "Our DFT code, r²SCAN DFPT permittivity and Born charges with their ground state (34 atoms, 3×3×3 k-mesh, further k-points of its own for the field's response): 93 s on 4 vCPUs (Intel Xeon 6975P-C).", "phonopy, phonon spectrum and thermal properties from given force constants (34 atoms): 9 s on 4 vCPUs (AMD EPYC).", "phonopy, phonon density of states from given force constants (34 atoms): 4 s on 4 vCPUs (AMD EPYC).", "phonopy, phonon dispersion from given force constants (34 atoms): 2 s on 4 vCPUs (AMD EPYC).", "Together these used 29 vCPU-hours."]}}